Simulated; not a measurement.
{"formula": "CrTiVS4", "space_group": "Cm", "property": "magnetic ordering temperature, exchange couplings and magnons", "method": {"name": "r²SCAN linear response, with a classical Monte Carlo", "program": "The DFT code and UppASD 6.0.2"}, "notes": ["These values belong to the calculated collinear order, which may well not be the real one, and another order would have others.", "The spins are turned slightly, with all the electrons free to relax, and the energy is mapped on E = −Σ J e·e over pairs of unit vectors, so a positive J favours parallel spins.", "The model leaves out anisotropy, which can hold a collinear order against a small gain.", "The Curie–Weiss temperature is much rougher than an ordering temperature, and can have the wrong sign where couplings compete.", "A coupling's neighbours are the number of such pairs that an atom of its first site has, on average.", "The remaining notes are on the crystal's structure and ground state.", "r²SCAN can choose the wrong magnetic order, or give one to a crystal that really has none."], "caution": "Some of these results are doubtful; see the notes after them.", "structure": {"cell": {"a": 12.808, "b": 3.474, "c": 6.031, "beta": 117.1}, "sites": [["Cr", "2a", 0, 0, 0], ["Ti", "2a", 0.4828, 0, 0.4402], ["V", "2a", 0.7367, 0, 0.7228], ["S", "2a", 0.1089, 0, 0.7526], ["S", "2a", 0.3775, 0, 0.7042], ["S", "2a", 0.6203, 0, 0.2635], ["S", "2a", 0.8637, 0, 0.1682]], "relaxed_in": "r²SCAN", "starting_structure": "a calculated one from the Open Quantum Materials Database"}, "values": {"neel_temperature_K": null, "mean_field_temperature_K": null, "curie_weiss_temperature_K": -161, "model_keeps_the_order": false, "magnon_bandwidth_meV": null, "mean_spins_with_what_they_induce_μB": {"Cr": 2.77, "Ti": 0.64, "V": 2.49}, "chief_couplings": [{"pair": "Ti–V", "distance_Å": 2.9, "neighbours": 1, "spins": "opposed", "J_meV": -45.2}, {"pair": "Cr–V", "distance_Å": 3.01, "neighbours": 1, "spins": "opposed", "J_meV": -26.0}, {"pair": "Cr–V", "distance_Å": 4.43, "neighbours": 2, "spins": "parallel", "J_meV": 8.4}, {"pair": "Cr–Ti", "distance_Å": 3.26, "neighbours": 2, "spins": "opposed", "J_meV": -29.3}, {"pair": "Cr–Ti", "distance_Å": 5.9, "neighbours": 1, "spins": "parallel", "J_meV": 13.4}, {"pair": "Cr–Ti", "distance_Å": 5.9, "neighbours": 2, "spins": "opposed", "J_meV": 0.7}, {"pair": "Cr–Cr", "distance_Å": 3.47, "neighbours": 2, "spins": "parallel", "J_meV": 0.6}, {"pair": "Ti–Ti", "distance_Å": 3.47, "neighbours": 2, "spins": "parallel", "J_meV": 12.7}, {"pair": "V–V", "distance_Å": 3.47, "neighbours": 2, "spins": "parallel", "J_meV": -39.1}]}, "ground_state": {"method": "r²SCAN", "program": "dft", "energy_above_hull_meV_per_atom": null, "magnetic_order": "antiferromagnetic"}, "notes_on_the_results": {"notes": ["In this calculation it is an insulator, with a gap of 0.22 eV. That is judged on a k-mesh, between whose points so narrow a gap may close.", "All of one atom's couplings add up to: Cr +124, Ti +156, V +29.3 meV. In such a sum each counts as positive where it favours this order. The model fades them out between 7 and 14 Å, and each sum is of the faded ones, though the chief couplings are given whole. In the model, parallel spins lie 81 meV per spin above this order, with the structure held.", "Cooled in UppASD, the model ends in a spiral or canted state, 6.5 meV per spin below this order. That gain is 11.2% of the cooled state's energy. In that state the Cr–Ti pairs at 3.26 Å that are opposed in this order have a mean cosine of −0.76, and the V–V pairs at 3.47 Å that are parallel in this order have a mean cosine of −0.01.", "In a classical Monte Carlo (UppASD) the cooled state orders at 185 K, against 457 K in mean field. Since that state isn't the collinear order that was calculated, neither of its temperatures is given as a value. Couplings from small turns may not hold so far from the calculated order, so they suggest only that turning some spins would lower it.", "The response is on a k-mesh of 150 points, with a smearing of 0.05 eV.", "With the same couplings, quantum spins that all had one S would have mean-field and Curie–Weiss temperatures (S + 1)/S times as large as these classical ones. But the model's moments differ in size, and if the real spins do too, no such factor holds.", "For Cr, Mn, Fe and Ni, r²SCAN's couplings are usually too strong (judging by Alaei et al., arXiv:2504.15764). Classical spins order too low, which partly hides that in the temperature.", "The remaining notes are on the crystal's structure and ground state.", "The energy above the hull isn't given, since it didn't pass our checks.", "Calculated moments can open a gap as narrow as this crystal's in one that is really a metal, as r²SCAN's do in TaSe₂, though a real gap may also be wider."]}, "run_times": {"this_property": ["r²SCAN single point (14 atoms, 72 k-points, spin-polarised, light settings): 25 s on 4 vCPUs (AMD EPYC).", "r²SCAN single point with exchange couplings (14 atoms, 150 k-points, spin-polarised): 4.2 min on 16 vCPUs (Intel Xeon).", "UppASD, classical Heisenberg Monte Carlo temperature scan with the model's ground state (6 spins and 890 couplings per cell, supercells of some thousands of spins): 4.8 min on 2 vCPUs (AMD EPYC).", "Together these used 78 vCPU-minutes."]}}